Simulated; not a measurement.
{"formula": "BaCu2CrS4", "space_group": "I222", "property": "magnetic ordering temperature, exchange couplings and magnons", "method": {"name": "r²SCAN fit to collinear orders' energies, with a classical Monte Carlo", "program": "Our DFT code and UppASD 6.0.2", "known_error": "On insulators in our tests, it came within a quarter of the measured ordering temperature for 8 of 17, and was mostly too high."}, "notes": ["The couplings are from the energies of collinear orders, with the relaxed crystal held. 14 runs were made, in cells of up to 32 atoms. The k-meshes have 24 to 48 points.", "The magnons are from linear spin-wave theory without anisotropy.", "The Curie–Weiss temperature is much rougher than an ordering temperature, and can have the wrong sign where couplings compete.", "A coupling's neighbours are the number of such pairs that an atom of its first site has, on average.", "With the same couplings, quantum spins S would have mean-field and Curie–Weiss temperatures (S + 1)/S times as large as these classical ones.", "For Cr, Mn, Fe and Ni, r²SCAN's couplings are about 1.2 to 2.2 times too strong (judging by Alaei et al., arXiv:2504.15764). Classical spins order too low, which partly hides that in the temperature.", "The remaining notes are on the crystal's structure and ground state.", "r²SCAN can choose the wrong magnetic order, or give one to a crystal that really has none."], "caution": "Some of these results are doubtful; see the notes after them.", "structure": {"cell": {"a": 6.002, "b": 7.379, "c": 8.155}, "sites": [["Ba", "2a", 0, 0, 0], ["Cu", "4j", 0, 0.5, 0.153], ["Cr", "2c", 0, 0, 0.5], ["S", "8k", 0.2066, 0.1713, 0.3378]], "relaxed_in": "r²SCAN", "starting_structure": "a calculated one from the Alexandria database"}, "values": {"neel_temperature_K": 5.5, "mean_field_temperature_K": 9.8, "curie_weiss_temperature_K": -2.3, "model_keeps_the_order": true, "magnon_bandwidth_meV": 3.0, "fastest_magnon_speed_km_per_s": 1.6, "slowest_magnon_speed_km_per_s": 0.73, "mean_spins_with_what_they_induce_μB": {"Cr": 2.0}, "chief_couplings": [{"pair": "Cr–Cr", "distance_Å": 6.0, "neighbours": 2, "spins": "opposed", "J_meV": -0.94}, {"pair": "Cr–Cr", "distance_Å": 6.26, "neighbours": 8, "spins": "half opposed", "J_meV": 0.15}, {"pair": "Cr–Cr", "distance_Å": 7.38, "neighbours": 2, "spins": "parallel", "J_meV": 0.19}, {"pair": "Cr–Cr", "distance_Å": 8.15, "neighbours": 2, "spins": "opposed", "J_meV": -0.14}]}, "ground_state": {"method": "r²SCAN", "program": "our DFT code", "energy_above_hull_meV_per_atom": 123, "magnetic_order": "antiferromagnetic"}, "repeats": [{"of": "a fit to the energies of spin orders", "report": ["Exchange couplings from the energies of collinear orders, by VASP with r²SCAN, with the relaxed crystal held. 14 runs were made, in cells of up to 32 atoms. The k-meshes have 16 to 36 points.", "They are fitted to E = −Σ J e·e over pairs of unit vectors, so a positive J favours parallel spins. There are 4 couplings, out to 8.2 Å, which take in those of longer bonds. The fit misses the energies by 0.08 meV per spin, over a range of 2.7. So large a misfit could hide weak couplings that matter, so the results are rough. The spins are Cr 2.0 μB, by the orders' net moments.", "The chief couplings in meV, each with the first atom's number of such neighbours and how their spins lie: Cr–Cr −0.91 (2 at 6.00 Å, opposed), +0.12 (8 at 6.26 Å, half opposed), +0.23 (2 at 7.38 Å, parallel), −0.18 (2 at 8.15 Å, opposed).", "All of one atom's couplings add up to: Cr +2.65 meV. In such a sum each counts as positive where it favours this order. In the model, parallel spins lie 1.7 meV per spin above this order, with the structure held. A ground state's lead needn't agree, since there parallel spins relax a structure of their own.", "In the model this order is stable against every small turn, so no spiral, canting or other order lies lower.", "In a classical Monte Carlo (UppASD) it orders at 6.3 K, against 10 K in mean field. The Curie–Weiss temperature is −2.8 K for these classical spins, and would be (S + 1)/S times that for quantum spins S with the same magnons.", "Magnons, by UppASD's linear spin-wave theory without anisotropy: their band is 3.2 meV wide, and long waves travel at 1.6 km/s in the fastest direction and 0.90 in the slowest."], "run_times": {"this_calculation": ["UppASD, classical Heisenberg Monte Carlo temperature scan with the model's ground state and spin waves (2 spins and 14 couplings per cell, supercells of some thousands of spins): 26 s on 16 vCPUs (AMD EPYC)."]}}], "notes_on_the_results": {"notes": ["They are fitted to E = −Σ J e·e over pairs of unit vectors, so a positive J favours parallel spins. There are 4 couplings, out to 8.2 Å, which take in those of longer bonds. The fit misses the energies by 0.11 meV per spin, where those energies span 2.9 meV per spin. So large a misfit could hide weak couplings that matter, so the results are rough.", "All of one atom's couplings add up to: Cr +2.54 meV. In such a sum each counts as positive where it favours this order. In the model, parallel spins lie 1.6 meV per spin above this order, with the structure held.", "In the model this order is stable against every small turn, so no spiral, canting or other order lies lower.", "The remaining notes are on the crystal's structure and ground state.", "Without a U, the gap in r²SCAN of a compound with moments on an open d shell can be several times too narrow."]}, "run_times": {"this_property": ["Our DFT code, r²SCAN single point, 12 runs (spin-polarised): from 10 s (16 atoms, 48 k-points) to 34 s (32 atoms, 24 k-points) on 16 vCPUs (AMD EPYC), summing to 3.8 min.", "Our DFT code, r²SCAN single point, 2 runs (16 atoms, 48 k-points, spin-polarised): 42 s each on 4 vCPUs (AMD EPYC).", "UppASD, classical Heisenberg Monte Carlo temperature scan with the model's ground state and spin waves (2 spins and 14 couplings per cell, supercells of some thousands of spins): 19 s on 16 vCPUs (AMD EPYC).", "Together these used 72 vCPU-minutes."]}}